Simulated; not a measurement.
{"formula": "MnPdPtGa", "space_group": "I-4m2", "property": "electric field gradients and quadrupole couplings", "method": {"name": "r²SCAN", "program": "our DFT code", "known_error": "These runs use our DFT code's usual PAW data, as the ground state did."}, "notes": ["The gradients are for atoms at rest. Vzz is the tensor's principal value of largest size. A coupling is the size of eQVzz/h, for the isotope's tabulated quadrupole moment Q (Stone, IAEA, INDC(NDS)-0833, 2021).", "Spin–orbit coupling is left out, which can move the gradients at and beside Pt. In our tests it moved some heavy elements' by next to nothing, and Bi's in Bi₂Se₃ by over half.", "We haven't compared a gradient at Pt with measurement, so the known error doesn't cover it.", "The gradients are those of the magnetic state, whose order, uneven filling of the orbitals or slight distortion can give a site a gradient or an asymmetry that the structure's symmetry forbids. Where it makes a site's atoms differ, the largest is given. An NQR line leaves out the hyperfine field of that order, which would split it.", "The remaining notes are on the crystal's structure and ground state.", "r²SCAN can give a metal moments that are too large, or that the real one lacks, and can choose the wrong order."], "caution": "Some of these results are doubtful; see the notes after them.", "values": {"sites": {"Mn": {"Vzz_1e21_V_per_m2": 0.51, "asymmetry": 0.0, "isotope": "55Mn", "quadrupole_coupling_size_MHz": 4.1, "highest_NQR_line_MHz": 1.23}, "Pd": {"Vzz_1e21_V_per_m2": -2.67, "asymmetry": 0.28, "isotope": "105Pd", "quadrupole_coupling_size_MHz": 42.7, "highest_NQR_line_MHz": 12.6}, "Pt": {"Vzz_1e21_V_per_m2": -5.81, "asymmetry": 0.52, "Vzz_axis": "along c (towards a neighbouring Pd)"}, "Ga": {"Vzz_1e21_V_per_m2": 0.29, "asymmetry": 0.0, "isotope": "69Ga", "quadrupole_coupling_size_MHz": 1.22, "highest_NQR_line_MHz": 0.608}}}, "structure": {"cell": {"a": 4.528, "c": 5.733}, "sites": [["Mn", "2a", 0, 0, 0], ["Pd", "2c", 0, 0.5, 0.25], ["Pt", "2d", 0, 0.5, 0.75], ["Ga", "2b", 0, 0, 0.5]], "relaxed_in": "r²SCAN", "starting_structure": "a calculated one from the Alexandria database"}, "ground_state": {"method": "r²SCAN", "program": "our DFT code", "energy_above_hull_meV_per_atom": 54, "magnetic_order": "antiferromagnetic"}, "notes_on_the_results": {"notes": ["By Löwdin's projections in our DFT code, Pt's d orbitals hold 9.09 electrons, and dxy + dx²−y² − (dxz + dyz)/2 − dz² is +0.05, with z along the axis of Vzz. These counts move charge from anions to cations, so they compare only between sites with like neighbours, and to about 0.03 electron. A positive imbalance makes Vzz more positive, but uneven p orbitals, which aren't counted, often outweigh it.", "The gradient at Pd and Pt is what is left of large parts that cancel. In our repeats of gradients over 0.3 × 10²¹ V/m² that passed our other checks, our DFT code's and VASP's sizes differed by over a quarter at 3 of 36 sites of Pd.", "At Mn, Pd and Ga, a coarser mesh of k-points may change the gradient by up to a quarter, or by 0.04 × 10²¹ V/m² where it is small.", "The remaining notes are on the crystal's structure and ground state.", "The crystal's relaxation began in space group F-43m with 4 atoms in the primitive cell, and didn't keep that symmetry.", "Against the structure on which the magnetic orders were first compared, the lowest one's relaxation strains the crystal by up to 7.4%."]}, "run_times": {"this_property": ["Our DFT code, r²SCAN single point with electric field gradients (16 atoms, 800 k-points, spin-polarised): 78 s on 16 vCPUs (Intel Xeon).", "Our DFT code, r²SCAN single point with electric field gradients on a coarser k-mesh as a check (16 atoms, 432 k-points, spin-polarised): 2.8 min on 4 vCPUs (Intel Xeon).", "Our DFT code, r²SCAN single point (16 atoms, 1,024 k-points, spin-polarised): 67 s on 16 vCPUs (AMD EPYC).", "Together these used 50 vCPU-minutes."]}}